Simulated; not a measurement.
{"formula": "Sc3AsSe2", "space_group": "Immm", "property": "optical response and colour of a metal", "method": {"name": "r²SCAN", "program": "dft", "known_error": "In our tests on 21 metals, its reflectance near 633 nm missed the measured one by 4 percentage points in the median, but by 19 to 28 in copper, TiN and AuAl₂, and in an earlier test by 38 in VN."}, "notes": ["The spectrum is that of independent particles, without local fields or spin–orbit coupling. The free electrons' damping isn't calculated, but taken as 0.1 eV. The transitions between bands are smeared by 0.1 eV, and their lifetimes, which would smooth peaks and dips, are left out.", "A reflectance is a flat surface's at normal incidence, and the colour is that of its mirror reflection in daylight. They and ε are means over polarisations. The film is free-standing and has that mean ε, and the sunlight is AM1.5G. The sphere is far smaller than the wavelength, and a value for a range is a mean over photon energy. The dip is the lowest clear local minimum from 390 to 750 nm, and its place is only rough.", "The lowest plasmon is taken as the first energy at which ε₁ rises through zero with an ε₂ under 2, or under 5 if that zero is sharp. The strongest peak of energy loss can lie far higher. Over 8 eV ε₁ often grazes zero, so the plasmon can be many eV wide, and another zero could have counted. Its energy hasn't been tested against measurement."], "values": {"unscreened_plasma_energy_of_free_electrons_eV": 4.66, "least_unscreened_plasma_energy_over_polarisations_eV": 3.87, "polarisation_of_plasmon_and_onset": "along b", "lowest_plasmon_eV": 18.08, "interband_onset_eV": null, "reflectance_percent": {"450 nm": 25, "550 nm": 19, "633 nm": 15, "650 nm": 15}, "permittivity_at_633_nm": {"ε1": 2.4, "ε2": 2.9}, "dip_in_reflectance": {"wavelength_nm": 640, "reflectance_percent": 15}, "interband_ε2": {"0.5 eV": 11, "0.75 eV": 12, "1 eV": 3.9, "1.25 eV": 2.7, "1.5 eV": 2.5, "2 eV": 2.7, "3 eV": 5.6, "5 eV": 8.8}, "colour_CIELAB": {"L*": 51, "a*": -3, "b*": -11, "C*": 11}, "sunlight_absorbed_by_an_opaque_piece_percent": 54, "daylight_through_a_10_nm_film_percent": 68, "width_of_hyperbolic_range_eV": 0.0, "absorption_of_a_small_sphere_in_water_um2_per_um3": {"400 to 700 nm": 13, "700 to 1350 nm": 23}, "mean_interband_ε2_from_800_to_2500_nm": 6.2}, "structure": {"cell": {"a": 3.866, "b": 5.447, "c": 11.658}, "sites": [["Sc", "2a", 0, 0, 0], ["Sc", "4i", 0, 0, 0.3431], ["As", "2d", 0.5, 0, 0.5], ["Se", "4j", 0.5, 0, 0.1691]], "relaxed_in": "r²SCAN", "starting_structure": "a calculated one from the Alexandria database"}, "ground_state": {"method": "r²SCAN", "program": "dft", "energy_above_hull_meV_per_atom": 6, "magnetic_order": "none"}, "notes_on_the_results": {"notes": ["The free electrons' plasma energy is 4.66 eV (4.8 along a, 5.3 along b and 3.9 along c). The plasmon is given for light polarised along b, where the crystal conducts best. That polarisation's ε₁ first rises through zero at 1.74 eV, but with an ε₂ of 2.4 that is too damped to count as a plasmon. With such a loss a zero counts only if its width is under a fifth of its energy, and this one's width is 0.37 eV. The lowest zero that is sharp, or has little loss, is the plasmon at 18.08 eV.", "Up to 8 eV, the mean ε₂ of the transitions between bands has a local peak of 9.4 at 5.1 eV. For light polarised along b, the ε₂ of the transitions between bands is already over 1 at 0.3 eV, the lowest energy that is looked at, so no onset is given. A clear window, in which it stays under 1 just above the plasmon, is looked for only where the plasmon lies under 5 eV.", "Between 0.5 and 5 eV, a small sphere of it in water absorbs with its most prominent peak at 1.50 eV, where its cross-section for each volume is 52 μm² per μm³ and ε is −3.5 + 2.3i for the polarisation that absorbs most. The sphere's plasmon needs ε₁ near −3.5 and a small ε₂.", "From 6.49 eV to 7.87 eV, ε₁ is negative for one polarisation and positive for another. But to count as hyperbolic it has to be larger in size than ε₂ in both, and no such range is 0.05 eV wide. Within that stretch it comes nearest at 7.26 eV, where ε is 0.50 + 5.4i along a, −0.15 + 6.4i along b and −0.56 + 5.7i along c."]}, "run_times": {"this_property": ["r²SCAN single point with independent-particle optics (6 atoms, 480 k-points, 51 empty bands): 30 min on 4 vCPUs (AMD EPYC)."]}}